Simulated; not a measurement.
{"formula": "BiAl2Te4", "space_group": "P4/nnc", "property": "refractive index and optical absorption", "method": {"name": "r²SCAN with spin–orbit coupling, by independent particles, with the shift that would give HSE06's gap without the coupling, and without excitons, local fields or phonons", "program": "dft", "known_error": "In our tests it missed 15 measured gaps of compounds of Tl, Pb or Bi by 0.4 eV on average, mostly too low, and eight refractive indices were 4% too high."}, "notes": ["Each transition is smeared by 0.1 eV, which limits how well an onset is placed.", "The remaining notes are on the crystal's structure and ground state.", "Without spin–orbit coupling, the gap in r²SCAN+rVV10 of a compound of Pb, Bi or Po can be far wider than the real one, as it is in PbTe and Bi₂Te₃.", "With spin–orbit coupling a gap in r²SCAN+rVV10 is usually too narrow, so it needn't be nearer the real one than the gap without."], "caution": "Some of these results are doubtful; see the notes after them.", "structure": {"origin_choice": 2, "cell": {"a": 8.326, "c": 13.479}, "sites": [["Bi", "4e", 0.25, 0.25, 0.1327], ["Al", "4c", 0.25, 0.75, 0.75], ["Al", "4d", 0.25, 0.75, 0], ["Te", "16k", 0.0706, 0.5853, 0.1254]], "relaxed_in": "r²SCAN+rVV10", "starting_structure": "a guess, made by putting other elements into another crystal's structure, and relaxing or resizing it with learned potentials"}, "values": {"refractive_index_at_long_wavelengths": 3.2, "electronic_permittivity": 10.3, "refractive_index_at_589_nm": 3.3, "refractive_index_at_589_nm_by_polarisation": {"across c": 3.37, "along c": 3.21}, "birefringence_at_long_wavelengths": 0.352, "birefringence_at_589_nm": 0.151, "abbe_number": null, "onset_of_direct_absorption_at_1_per_μm_eV": 1.54, "onset_above_band_gap_eV": 0.18, "onset_of_direct_absorption_at_10_per_μm_eV": 1.72, "direct_absorption_at_589_nm_per_μm": 17, "efficiency_of_an_ideal_solar_cell_0.5_μm_thick_by_direct_absorption_percent": 26.4}, "ground_state": {"method": "r²SCAN+rVV10", "program": "dft", "energy_above_hull_meV_per_atom": 0, "magnetic_order": "none"}, "notes_on_the_results": {"notes": ["Every transition is moved up by 0.29 eV, which without the coupling would make the least direct gap 2.31 eV, as in HSE06. The coupling narrows r²SCAN's least direct gap by 0.76 eV, to 1.25 eV, which the shift makes 1.54 eV. It narrows r²SCAN's band gap by 0.77 eV, and the same change turns the 2.13 eV in HSE06 into 1.36 eV.", "Some polarisation reaches 1 per μm at 1.54 eV, and at 1.63 eV all of them do, a spread of 0.09 eV. By axis, it is first reached at 1.54 eV across c and 1.63 eV along c.", "Up to 9 eV, the mean ε₂, smoothed by 0.1 eV, has peaks of 7.6 at 1.9 eV and 12 at 4.0 eV.", "Light of 589 nm lies above the direct gap, so the index there is the real part of a complex one, which we haven't tested and which can change fast with the wavelength. The mean index rises by 0.0613 from 656 to 486 nm, for an Abbe number of 37.6, which doesn't count, since the crystal absorbs at or near those wavelengths.", "Sunlight (AM1.5G) offers 34.2 mA/cm² above the band gap of 1.36 eV, of which a film 500 nm thick on a mirror, with no reflection at its front, absorbs 27.0 by direct transitions. With only the radiative loss of a perfect absorber with that gap, a film's efficiency would be 26.4%.", "Without the coupling, by the same functional and shift, absorption would reach 1 per μm at 2.36 eV, which is 0.23 eV above its band gap of 2.13 eV; the spread between polarisations would be 0.09 eV; the index at 589 nm would be 3.71; a film's efficiency would be 13.8%.", "The remaining notes are on the crystal's structure and ground state.", "The ground state's band edges weren't searched for again with spin–orbit coupling, so its gap with that may be too wide."]}, "run_times": {"this_property": ["r²SCAN single point (28 atoms, 18 k-points): 13 s on 4 vCPUs (AMD EPYC).", "r²SCAN single point (28 atoms, 75 k-points): 13 s on 16 vCPUs (AMD EPYC).", "r²SCAN single point with band energies, 4 runs (28 atoms, 18 k-points): from 32 s (bands at 47 k-points) to 44 s (bands at 57 k-points) on 16 vCPUs (AMD EPYC), summing to 2.6 min.", "HSE06 single point with band energies (28 atoms, 8 k-points, bands at 5 k-points): 38 s on 32 vCPUs (AMD EPYC).", "r²SCAN+SOC single point with band energies (28 atoms, 18 k-points, with a search for the band edges over many further k-points): 35 s on 16 vCPUs (AMD EPYC).", "r²SCAN+SOC single point with independent-particle optics (28 atoms, 18 k-points, 486-point k-mesh for the optics, 660 bands): 15 min on 16 vCPUs (AMD EPYC).", "r²SCAN single point with independent-particle optics (28 atoms, 18 k-points, 486-point k-mesh for the optics, 330 bands): 1.8 min on 16 vCPUs (AMD EPYC).", "r²SCAN single point with independent-particle optics (28 atoms, 36 k-points, 18-point k-mesh for the optics, 330 bands, k·p interpolation between the k-points): 3.2 min on 4 vCPUs (Intel Xeon).", "Together these used 5.8 vCPU-hours."]}}